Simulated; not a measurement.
{"formula": "Sn3AsTe2", "space_group": "C2/c", "property": "electric field gradients and quadrupole couplings", "method": {"name": "r²SCAN+rVV10", "program": "dft", "known_error": "In our tests on 74 crystals, 83 quadrupole couplings of various elements lay typically 10% from the measured ones, and within 25% four times in five, though small ones can be far off."}, "notes": ["The gradients are for atoms at rest. Vzz is the tensor's principal value of largest size. A coupling is the size of eQVzz/h, for the isotope's tabulated quadrupole moment Q (Stone, IAEA, INDC(NDS)-0833, 2021). A site's number counts its element's sites in the structure's order.", "Spin–orbit coupling is left out, which can move the gradients at and beside Sn and Te. In our tests it moved some heavy elements' by next to nothing, and Bi's in Bi₂Se₃ by over half."], "caution": "Some of these results are doubtful; see the notes after them.", "structure": {"cell": {"a": 13.788, "b": 6.1, "c": 8.602, "beta": 108.09}, "sites": [["Sn", "4e", 0, 0.0177, 0.25], ["Sn", "8f", 0.1464, 0.4979, 0.073], ["As", "4e", 0, 0.4882, 0.25], ["Te", "8f", 0.1719, 0.0027, 0.586]], "relaxed_in": "r²SCAN+rVV10", "starting_structure": "a calculated one from the Alexandria database"}, "values": {"sites": {"Sn1": {"Vzz_1e21_V_per_m2": -5.69, "asymmetry": 0.06}, "Sn2": {"Vzz_1e21_V_per_m2": -1.75, "asymmetry": 0.43}, "As": {"Vzz_1e21_V_per_m2": -2.47, "asymmetry": 0.94, "Vzz_axis": "at 90° to its shortest bond (to Sn)", "isotope": "75As", "quadrupole_coupling_size_MHz": 18.6, "highest_NQR_line_MHz": 10.6}, "Te": {"Vzz_1e21_V_per_m2": -7.17, "asymmetry": 0.55}}}, "ground_state": {"method": "r²SCAN+rVV10", "program": "dft", "energy_above_hull_meV_per_atom": 43, "magnetic_order": "none"}, "notes_on_the_results": {"notes": ["At As, a coarser mesh of k-points changes the gradient by 12%.", "By Löwdin's projections, As's p orbital along the axis of Vzz holds 1.23 electrons, and the two across it 1.20 each on average. These counts move charge from anions to cations, so they compare only between sites with like neighbours, and to about 0.03 electron. In our tests an imbalance of under 0.2 electron followed the gradient poorly.", "At Sn1, Sn2 and Te, a coarser mesh of k-points may change the gradient by up to a quarter, or by 0.04 × 10²¹ V/m² where it is small.", "Where the asymmetry is near 1, Vzz's sign and axis say little."]}, "run_times": {"this_property": ["r²SCAN+rVV10 single point with electric field gradients, 2 runs (12 atoms): 15 s (288 k-points) and 36 s (576 k-points) on 16 vCPUs (AMD EPYC).", "r²SCAN+rVV10 single point (12 atoms, 288 k-points): 24 s on 16 vCPUs (AMD EPYC).", "Together these used 20 vCPU-minutes."]}}